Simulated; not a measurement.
{"formula": "MnAgZn", "space_group": "P4/nmm", "property": "plasma frequency and Fermi velocity", "method": {"name": "r²SCAN", "program": "The DFT code and BoltzTraP2 26.3.1", "known_error": "In our tests on 28 metals, its plasma frequencies missed the measured ones by 13% in the median and were mostly too high, most of all in the magnets Fe and FeSn, at 1.7 and 2.6 times the measured."}, "notes": ["BoltzTraP2 interpolated the bands from 510 irreducible k-points. The sums over the Fermi surface are at 300 K, without spin–orbit coupling. The plasma frequency is Drude's, unscreened. All electrons are taken to have one mean free path λ, which isn't calculated. Correlations that make electrons heavier are left out.", "These are the figures of the magnetic order that is given, and can change much with that order.", "The remaining notes are on the crystal's structure and ground state.", "r²SCAN can give a metal moments that are too large, or that the real one lacks, and can choose the wrong order.", "r²SCAN's large moments on Mn made several metals' volumes over 5% too large in our tests."], "values": {"plasma_frequency_eV": 5.43, "rms_fermi_velocity_1e5_m_per_s": 6.56, "resistivity_times_mean_free_path_1e-16_ohm_m2": 11.5, "lowest_plasma_frequency_eV": 5.39, "highest_plasma_frequency_eV": 5.44, "resistivity_times_mean_free_path_along_best_axis_1e-16_ohm_m2": 10.8, "resistivity_times_mean_free_path_along_worst_axis_1e-16_ohm_m2": 13.0}, "structure": {"origin_choice": 2, "cell": {"a": 2.912, "c": 10.803}, "sites": [["Mn", "2c", 0.25, 0.25, 0.0791], ["Ag", "2c", 0.25, 0.25, 0.4044], ["Zn", "2c", 0.25, 0.25, 0.7631]], "relaxed_in": "r²SCAN", "starting_structure": "a calculated one from the Alexandria database"}, "ground_state": {"method": "r²SCAN", "program": "dft", "energy_above_hull_meV_per_atom": 34, "magnetic_order": "antiferromagnetic"}, "notes_on_the_results": {"notes": ["The plasma frequency is 5.44 eV in the ab plane and 5.39 along c, with a root mean square of 5.43. On their own k-mesh, these sums have 0.40 states per eV and atom at the Fermi level.", "The resistivity times λ is 10.8 × 10⁻¹⁶ Ω m² in the ab plane and 13.0 along c, with a harmonic mean of 11.5."]}, "run_times": {"this_property": ["r²SCAN single point with band energies (6 atoms, 972 k-points, bands at 84 k-points, spin-polarised): 35 s on 4 vCPUs (AMD EPYC).", "r²SCAN single point with band energies, 4 runs (6 atoms, 972 k-points, spin-polarised): from 19 s (bands at 220 k-points) to 23 s (bands at 510 k-points) on 16 vCPUs (AMD EPYC), summing to 83 s.", "BoltzTraP2, band interpolation and Boltzmann transport, 3 runs (6 atoms, 8 bands): from 15 s (84 irreducible k-points) to 23 s (510 irreducible k-points) on 4 vCPUs (AMD EPYC), summing to 55 s.", "Together these used 28 vCPU-minutes."]}}